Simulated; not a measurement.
{"formula": "Fe3Al", "space_group": "I4/mmm", "property": "magnetic moments under pressure", "method": {"name": "r²SCAN, from cells of slightly less and more volume with the shape and atoms relaxed, at 0 K", "program": "dft", "known_error": "In our tests of r²SCAN on three strongly magnetic metals, the net moment's fall with pressure was within 12% of the measured one in two of them, but three times too small in YFe₂, and in 29 crystals whose d ln m/d ln V was 1 or more, another meta-GGA found no magnetic order in half, and typically differed by a factor of two in the rest."}, "notes": ["The remaining notes are on the crystal's structure and ground state.", "r²SCAN puts the magnetic metals Cr, Fe and Co too low in energy beside many of their compounds, so one that has been made can seem unstable, most of all where that element is among its competing phases.", "r²SCAN can give a metal moments that are too large, or that the real one lacks, and can choose the wrong order."], "caution": "The crystal's structure or ground state is in some doubt; see the notes after the results.", "structure": {"cell": {"a": 3.896, "c": 6.393}, "sites": [["Fe", "2a", 0, 0, 0], ["Fe", "4d", 0, 0.5, 0.25], ["Al", "2b", 0, 0, 0.5]], "relaxed_in": "r²SCAN", "starting_structure": "a calculated one from the Open Quantum Materials Database"}, "values": {"log_moment_slope_with_log_volume": 0.68, "hydrostatic_bulk_modulus_GPa": 156}, "measured": ["Measured on Fe3Al (Fm-3m): bulk modulus 147 GPa (sound velocities)."], "ground_state": {"method": "r²SCAN", "program": "dft", "energy_above_hull_meV_per_atom": 30, "magnetic_order": "ferromagnetic"}, "notes_on_the_results": {"notes": ["With 2% less and more volume (steps of 0.02 in ln V), and the shape and atoms relaxed, in the same magnetic order, the pressure changes by +3.25 and −2.98 GPa, which is a bulk modulus of 156 GPa. Each 1% of volume changes a by 0.26% and c by 0.47%.", "The integral of the spin density's size, which is 2.12 μB per atom, changes by −1.38% when squeezed and by +1.33% when stretched, so d ln m/d ln V is 0.68. The net moment changes by −0.094 and +0.089 μB per formula unit.", "The remaining notes are on the crystal's structure and ground state.", "The crystal lies 30 meV per atom above another structure of this formula, one from our own calculations in space group R-3m."]}, "run_times": {"this_property": ["r²SCAN relaxation in a fixed cell, 7 runs (4 atoms, 17×17×17 k-mesh, spin-polarised, 1 step): 7 to 21 s each on 16 vCPUs, summing to 93 s."]}}